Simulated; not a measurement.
{"material": "amorphous Si₁O₀.₄₄N₁.₀₄ on 4H-SiC", "family": "amorphous insulators on GaN and silicon carbide", "design": {"channel": "4H-SiC", "host": "Si", "guest": "Si", "share": 0.4, "nitrogen": 0.7}, "what": "band alignment of amorphous Si₁O₀.₄₄N₁.₀₄ on 4H-SiC(0001)", "method": "The line-up is the mean of 10 stacks in r²SCAN, and the insulator's edges are the median of 5 vibrating cells in dielectric-dependent PBE0. All were quenched with the learned potential PET-MAD. The channel's edges are HSE06's, with spin–orbit coupling. The code is our DFT code, but for the channel's lattice and spin–orbit shift and the permittivity, which are VASP's. The interfaces are abrupt, with no interlayer. A stack has a gap if r²SCAN gives it over 0.3 eV at its one k-point. The others are averaged in, and the barriers are unsound if they are the majority. The optical permittivity is from r²SCAN in VASP.", "check_against_measurements": {"summary": "Barriers for holes were compared with 18 photoemission values from three groups, mostly of simple oxides on GaN. A change of insulator within one group's values was 0.63 eV off, against 1.03 eV for predicting no change, but among the metal oxides alone it was hardly better than predicting no change. Barriers for electrons failed the same check (1.6 eV off, no better than no change), and oxynitrides, the interface's own dipole and the other properties are unchecked.", "properties": {"barrier for holes": {"bar": "missed, with an error in a change of 0.63 eV, where 0.5 was allowed and predicting no change gives 1.03", "least_change_taken_as_resolved": "0.65 eV"}}, "failed": {"barrier for electrons": "an error in a change of 1.63 eV, against a bar of 0.50 and 1.60 for predicting no change"}}, "known_limit": "Against 12 measured cases on GaN and SiC, ten of this method's conduction edges were within about 0.8 eV, as often high as low. MgO's was about 3 eV too low, and that of an oxide of Al and Ti 1.5 eV too high. So a change in the barrier for electrons between insulators was no better than predicting none.", "caveats": ["By our own rule, a cell is partly crystallised if its cations' strongest Bragg peak is over half a perfect crystal's. Glassy ones have 0.15 to 0.4 of it, and some lie between.", "The hybrid's gaps of these glasses can miss those of real films by about 2 eV either way. Silica's is 9.9 eV against a measured 8.9 (Afanas'ev and Stesmans, 2000), and MgO's barriers on GaN are 2.3 eV for holes and 0.1 for electrons, against a measured 1.2 and 2.8 (Supardan and colleagues, 2019)."], "percent_of_stacks_with_a_gap": 70.0, "channel_gap_ev": 3.137, "values": {"electron_barrier_ev": 2.031, "hole_barrier_ev": 0.62, "insulator_gap_ev": 5.788, "density_g_cm3": 2.609, "optical_permittivity": 3.225}, "standard_errors_of_sampling": {"electron_barrier_ev": 0.29, "hole_barrier_ev": 0.207, "insulator_gap_ev": 0.233, "density_g_cm3": 0.05, "optical_permittivity": 0.064}, "partly_crystallised_but_counted_with_the_rest": {"stacks": "0 of 10", "cells_of_the_glass": "0 of 5"}, "definitions": "The barrier for holes is the channel's valence edge less the insulator's, and that for electrons is the insulator's conduction edge less the channel's. By our own rule, the glass's valence edge passes over one filled level for every 20 anions, which in oxides usually puts it 0.2 to 0.7 eV under the highest, and with nitrogen can put it further. Its conduction edge passes over up to as many empty levels that are spread over fewer than ten atoms.", "run_times": ["r²SCAN and HSE06 on the channel's crystal in our DFT code (8 atoms): 8 s on 16 vCPUs (Intel Xeon).", "melt, quench and vibrations of the glass with PET-MAD, 6 runs (129 atoms): 2,822 to 3,154 s each on 4 vCPUs (AMD EPYC).", "r²SCAN relaxation of the glass in our DFT code, 5 runs (129 atoms): 83 to 142 s each on 16 vCPUs (AMD EPYC, Intel Xeon).", "levels of the glass in our DFT code, once with HSE06 and twice with dielectric-dependent PBE0, 5 runs (129 atoms): 141 to 441 s each on 16 vCPUs (AMD EPYC, Intel Xeon).", "r²SCAN relaxation of the glass in our DFT code, with no result: 363 s on 16 vCPUs (Intel Xeon).", "melt and quench of the insulator on the channel with PET-MAD, 10 runs (301 atoms): 1,222 to 1,950 s each on 16 vCPUs (AMD EPYC).", "r²SCAN relaxation of the stack in our DFT code, 10 runs (397 atoms): 173 to 459 s each on 16 vCPUs (Intel Xeon)."]}